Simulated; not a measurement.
{"formula": "Ga5P3Te2S", "space_group": "Pmm2", "property": "refractive index and optical absorption", "method": {"name": "r²SCAN by independent particles, moved to HSE06's gap, without excitons, local fields, phonons or spin–orbit coupling", "program": "dft", "known_error": "In our tests on 54 crystals with direct gaps over 1.2 eV, it missed the refractive index measured below the gap by 3% on average, while Abbe numbers were about a quarter too high, and absorption near the edge was often only half the measured."}, "notes": ["If p, d or f levels of Te form a band edge, spin–orbit coupling mixes them, which can shrink the spread between polarisations.", "The onsets share the error of HSE06's gap. In our tests on 150 semiconductors to which it gave 1 to 4 eV, HSE06 missed the measured gap by 0.3 eV on average, and was up to about 1 eV too narrow in ionic ones."], "caution": "Some of these results are doubtful; see the notes after them.", "structure": {"cell": {"a": 3.966, "b": 11.694, "c": 5.599}, "sites": [["Ga", "1a", 0, 0, 0], ["Ga", "2g", 0, 0.3396, 0.0405], ["Ga", "2h", 0.5, 0.1565, 0.4978], ["P", "1c", 0.5, 0, 0.7597], ["P", "2g", 0, 0.1634, 0.2579], ["Te", "2h", 0.5, 0.3485, 0.7338], ["S", "1b", 0, 0.5, 0.2634]], "relaxed_in": "r²SCAN", "starting_structure": "a calculated one, made by putting other elements into a structure from the Materials Project or the Crystallography Open Database and relaxing it with the learned potential PET-OMat"}, "values": {"refractive_index_at_long_wavelengths": 2.95, "electronic_permittivity": 8.72, "refractive_index_at_589_nm": 3.32, "refractive_index_at_589_nm_by_polarisation": {"along a": 3.3, "along b": 3.34, "along c": 3.32}, "birefringence_at_long_wavelengths": 0.036, "birefringence_at_589_nm": 0.035, "abbe_number": null, "onset_of_direct_absorption_at_1_per_μm_eV": 2.18, "onset_above_band_gap_eV": 0.51, "onset_of_direct_absorption_at_10_per_μm_eV": 2.86, "direct_absorption_at_589_nm_per_μm": 0.8, "efficiency_of_an_ideal_solar_cell_0.5_μm_thick_by_direct_absorption_percent": 16.6}, "ground_state": {"method": "r²SCAN", "program": "dft", "energy_above_hull_meV_per_atom": 46, "magnetic_order": "none"}, "notes_on_the_results": {"notes": ["Every transition is moved up by 0.45 eV, which makes the least direct gap 1.79 eV, as in HSE06. The band gap in HSE06 is 1.66 eV, and without phonons nothing is absorbed between the two.", "The transition across r²SCAN's least direct gap, at Γ, is allowed: its Kane energy 2|p|²/m is 1.01 eV, as a mean over polarisations (3.0 along a, 0.00 along b and 0.00 along c). Another strong transition lies only 0.14 eV higher, and isn't counted.", "Direct absorption that is under 1 per μm, but can still matter in a thick piece, begins at the least direct gap of 1.79 eV.", "Some polarisation reaches 1 per μm at 1.98 eV, and at 2.40 eV all of them do, a spread of 0.42 eV. By axis, it is first reached at 1.98 eV along a, 2.40 eV along b and 2.18 eV along c.", "Up to 9 eV, the mean ε₂, smoothed, has a peak of 19 at 5.2 eV.", "Light of 589 nm lies above the direct gap, so the index there is the real part of a complex one, which we haven't tested and which can change fast with the wavelength. The mean index rises by 0.3495 from 656 to 486 nm, for an Abbe number of 6.6, which doesn't count, since the crystal absorbs at or near those wavelengths.", "Sunlight (AM1.5G) offers 23.6 mA/cm² above the band gap of 1.66 eV, of which a film 500 nm thick on a mirror, with no reflection at its front, absorbs 13.4 by direct transitions. With only the radiative loss of a perfect absorber with that gap, a film's efficiency would be 16.6%.", "Spin–orbit coupling, which is left out, narrows the least direct gap by 0.13 eV, and may move the onsets by as much.", "The remaining notes are on the crystal's structure and ground state.", "Without spin–orbit coupling, a narrow gap in r²SCAN of a compound of Sb, Te, Hg or Tl can be too wide as well as too narrow."]}, "run_times": {"this_property": ["HSE06 single point with band energies (11 atoms, 64 k-points, bands at 3 k-points): 53 s on 16 vCPUs (AMD EPYC).", "r²SCAN single point with independent-particle optics, 2 runs (11 atoms, 64 k-points): 22 s (1 k-point for the optics, 17 empty bands) and 4.2 min (49 empty bands) on 4 vCPUs (AMD EPYC).", "Together these used 32 vCPU-minutes."]}}